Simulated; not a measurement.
{"formula": "ZrFeZn2", "space_group": "Cmcm", "property": "altermagnetism and spin splitting", "method": {"name": "r²SCAN", "program": "dft", "known_error": "Its classing of a given order agreed with a second analysis for all 137 antiferromagnets in our tests, so it is as sure as the calculated order and structure."}, "notes": ["These values belong to the calculated collinear order, which may well not be the real one, and another order would have others.", "The remaining notes are on the crystal's structure and ground state.", "r²SCAN puts the magnetic metals Cr, Fe and Co too low in energy beside many of their compounds, so one that has been made can seem unstable, most of all where that element is among its competing phases.", "r²SCAN can give a metal moments that are too large, or that the real one lacks, and can choose the wrong order."], "caution": "The crystal's structure or ground state is in some doubt; see the notes after the results.", "values": {"is_altermagnet": false, "largest_spin_moment_within_a_sphere_μB": 2.68}, "structure": {"cell": {"a": 4.263, "b": 9.43, "c": 6.259}, "sites": [["Zr", "4c", 0, 0.0899, 0.25], ["Fe", "4c", 0, 0.7948, 0.25], ["Zn", "8f", 0, 0.3749, 0.0558]], "relaxed_in": "r²SCAN", "starting_structure": "a guess, made by putting other elements into a known structure and scaling its cell"}, "ground_state": {"method": "r²SCAN", "program": "dft", "energy_above_hull_meV_per_atom": 180, "magnetic_order": "antiferromagnetic"}, "notes_on_the_results": {"notes": ["In the calculated order, spins are parallel out to 4.26 Å, and opposed in all of the Fe–Fe pairs at 4.98 Å and in all at 5.17 Å. The real crystal's pattern can be another.", "It isn't an altermagnet, since a translation takes one spin's atoms to the other's, which makes the two spins' bands the same at every k-point. None of the orders that were searched is one.", "The remaining notes are on the crystal's structure and ground state.", "The crystal's relaxation moved far from the starting structure."]}}